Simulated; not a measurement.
{"formula": "PtAg5", "space_group": "P-62m", "property": "relaxed structure and formation energy", "method": {"name": "r²SCAN", "program": "our DFT code", "known_error": "On alloys and other crystals with few anions or none in our tests, it missed measured formation enthalpies by 0.05 eV per atom and volumes by 1.5% on average. Its competing phases and elements may have used any of our builds. Put on one zero, their energies agreed within 0.13 meV per atom in nine of ten, but about one magnetic run in fifty ended in another state."}, "notes": ["A learned potential took the relaxation's first steps, and DFT finished it. No distortion of lower symmetry was looked for, except any that an order of spins or orbitals brings, so the crystal may be unstable against one.", "The values with spin–orbit coupling rest on a further run, with no atom moved. All the others leave it out. In our tests on six compounds, our DFT code and VASP differed by 0.01 eV per atom on average in the coupling's effect on the formation energy.", "The hull is built from a list of measured and predicted phases of these elements, in the same method. Most of those were relaxed by a learned potential and then loosely by DFT, which in a few left the potential's cell as it was.", "In our tests the cohesive energies of 22 transition metals missed by 0.4 eV per atom on average, and a compound carries its elements' errors in proportion.", "The states at the Fermi level are averaged over about 0.1 eV.", "A label such as Ag1 counts that element's sites, in the structure's order.", "The formation energy is relative to fcc Pt and fcc Ag."], "structure": {"cell": {"a": 4.974, "c": 4.726}, "sites": [["Pt", "1a", 0, 0, 0], ["Ag", "2c", "1/3", "2/3", 0], ["Ag", "3g", 0.3272, 0, 0.5]], "relaxed_in": "r²SCAN", "before_relaxation": {"source": "a calculated one, made by putting other elements into a structure from the Materials Project or the Crystallography Open Database and relaxing it with the learned potential PET-OMat", "space_group": "P-62m", "cell": {"a": 5.023, "c": 4.763}, "sites": [["Pt", "1a", 0, 0, 0], ["Ag", "2c", "1/3", "2/3", 0], ["Ag", "3g", 0.327, 0, 0.5]]}}, "values": {"formation_energy_eV_per_atom": -0.011, "energy_above_hull_meV_per_atom": 21, "cohesive_energy_eV_per_atom": 3.35, "band_gap_eV": 0.0, "states_at_fermi_level_per_eV_per_atom": 0.27, "unenhanced_sommerfeld_coefficient_mJ_per_K2_per_mol_of_atoms": 0.65, "density_g_per_cm3": 12.04, "volume_Å3_per_atom": 16.88, "magnetic_order": "none", "formation_energy_with_spin_orbit_eV_per_atom": 0.002, "band_gap_with_spin_orbit_eV": 0.0, "states_at_fermi_level_with_spin_orbit_per_eV_per_atom": 0.29, "dimensions_of_bonding": 3, "is_polar": false, "nearest_neighbours_Å": {"Ag–Ag": 2.82, "Pt–Ag": 2.87}, "neighbours": {"Pt": "12 Ag at 2.87 Å [anticuboctahedron]", "Ag1": "3 Pt at 2.87 Å and 9 Ag (3 at 2.87 and 6 at 2.90 Å) [anticuboctahedron]", "Ag2": "10 Ag (2 at 2.82 and 8 at 2.90 Å) and 2 Pt at 2.87 Å [anticuboctahedron]"}, "lowest_mixture_of_other_formulas": [{"formula": "PtAg7", "space_group": "Fm-3m", "share_of_atoms": 0.8, "formation_energy_eV_per_atom": -0.026, "structure_is_from": "Alexandria"}, {"formula": "PtAg2", "space_group": "P-3m1", "share_of_atoms": 0.2, "formation_energy_eV_per_atom": -0.057, "structure_is_from": "Alexandria"}], "energy_above_that_mixture_meV_per_atom": 21}, "notes_on_the_results": {"notes": ["Another structure of this formula, one from Alexandria in space group P4/mmm, lies 6 meV per atom above the crystal.", "No lower state came from starting with parallel or opposed spins."]}, "run_times": {"relaxation_and_ground_state": ["Our DFT code, r²SCAN single point, 10 runs: from 5 s (6 atoms, 392 k-points, light settings) to 30 s (12 atoms, 192 k-points, spin-polarised, light settings) on 4 vCPUs, summing to 2.2 min.", "Our DFT code, r²SCAN relaxation (6 atoms, 8×8×8 k-mesh, 5 steps): 23 s on 4 vCPUs (Intel Xeon Platinum 8375C).", "Our DFT code, r²SCAN single point with band energies (6 atoms, 576 k-points, bands at 188 k-points): 14 s on 4 vCPUs (AMD EPYC).", "Our DFT code, r²SCAN single point with density of states (6 atoms, 6×6×6 k-mesh, 12×12×12 k-mesh for the density of states): 10 s on 4 vCPUs (AMD EPYC).", "Our DFT code, r²SCAN+SOC single point with density of states (6 atoms, 6×6×6 k-mesh, 12×12×12 k-mesh for the density of states): 15 s on 16 vCPUs (AMD EPYC).", "Together these used 16 vCPU-minutes."]}}